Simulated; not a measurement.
{"material": "I4₁/amd Mo₂N(001) on Fm-3m Ag(100)", "family": "joints between two conductors", "design": {"substrate": "Ag", "film": "Mo2N", "fit": 1}, "method": "One abrupt interface between two stoichiometric slabs in vacuum, at 0 K, with the film strained to the substrate. Indices are on the axes of each space group's standard setting. Each crystal was relaxed beforehand in r²SCAN+rVV10 in VASP. The learned potential PET-MAD ranked its faces and endings, and with D3 chose the arrangement, and but for magnetic metals and some other magnets set the film's thinning and inner displacements and each slab's far face, which DFT holds as they are. r²SCAN+rVV10 in our DFT code (PAW, 480 eV, dipole correction) relaxed up to 6 Å on each side of the interface, and the same atoms of each slab alone, for up to three pairs of endings. The values are those of the pair with the highest work of separation less the cost of its two cuts, which is the potential's less what the bare slabs gain in DFT.", "check_against_measurements": {"summary": "The works were compared with published values for 30 pairs. The 6 pairs of solid elements, whose values rest on estimated surface energies, were 0.27 J/m² off (root mean square), but the 24 of a metal on a carbide, nitride or boride, mostly measured as liquid drops and then raised by 28% (the median by which the solid metals' calculated surface energies exceed their liquids' measured surface tensions), were 1.3 J/m² too high on average, and their differences hardly beat predicting none (1.15 against 1.26 J/m²). The work functions of 41 faces, nearly all of elements, were 0.31 eV off, and 0.11 eV too low on average. Works between other compounds, and the distance, are unchecked. About a fifth of the library was added after this comparison: most of its magnets, ordered alloys and semimetals, every crystal of over 24 atoms, and those with Pr, Nd or a noble gas.", "properties": {"work of separation": {"bar": "missed, with an error in a change of 1.18 J/m², against a bar of 0.45 and 1.44 for predicting no change", "least_change_taken_as_resolved": "1.45 J/m²"}, "contact potential": {"bar": "missed, with an error in a change of 0.41 eV, against a bar of 0.30 and 0.82 for predicting no change", "least_change_taken_as_resolved": "0.45 eV"}}}, "warnings": ["Nothing tests how far the two crystals would react in time, or whether this interface could be grown. Other faces, endings or oxygen contents can give very different values."], "substrate": {"formula": "Ag", "space_group": "Fm-3m", "lattice_lengths_A": [4.083, 4.083, 4.083], "face": "(100)", "cells_in_the_ending": 1, "outer_planes_before_relaxing": "Ag, Ag at 2.0 Å", "bare_work_function_eV": 4.34}, "film": {"formula": "Mo2N", "space_group": "I4_1/amd", "lattice_lengths_A": [4.255, 4.255, 7.913], "face": "(001)", "cells_in_the_ending": 1, "outer_planes_before_relaxing": "Mo₂N, Mo₂N at 2.1 Å", "on_the_relaxed_bare_face": "each element's outermost atom lies at a depth of 0.0 Å for N and 0.4 Å for Mo", "note": "The lattice lengths are the unstrained crystal's, and the bare levels the strained film's.", "bare_work_function_eV": 3.82}, "fit": "1 cell of Mo₂N(001) on 2 of Ag(100), with [010] along [001], in 16.7 Å² and 30 atoms; the film is strained by −4.1% and −4.1% in the plane and +5.8% along its normal", "values": {"work_of_separation_J_per_m2": 2.49, "shortest_distance_across_A": 2.35, "contact_potential_eV": -0.51}, "standard_errors": {}, "definitions": {"work_of_separation_J_per_m2": "The energy to part the interface into two relaxed slabs, with the film still strained.", "shortest_distance_across_A": "The shortest distance between an atom of the substrate and one of the film.", "contact_potential_eV": "The film's work function less the substrate's, on the bare faces that join."}, "search": ["the learned potential PET-MAD, with D3's dispersion, relaxed 32 placings, and has a work of separation of 2.64 J/m² for this one", "Mo₂N ends, before relaxing and in one cell of its face, in Mo₂N, Mo₂N at 2.1 Å"], "other_endings": [], "bonding": "shortest distance across 2.35 Å (N–Ag, the film's atom first); contacts within 1.17 times their covalent radii and 0.7 Å of both atoms' shortest: N–Ag 6.0 per nm² at 2.35 Å, Mo–Ag 24.0 per nm² at 3.00–3.02 Å", "structure": {"cell_A": [[2.887, 2.887, 0.0], [-2.887, 2.887, 0.0], [0.0, 0.0, 38.4]], "symbols": "Ag Ag Ag Ag Ag Ag Ag Ag Ag Ag Ag Ag Mo N Mo Mo N Mo Mo N Mo Mo N Mo Mo N Mo Mo N Mo", "substrate_atoms": 12, "positions_from_the_learned_potential_A": [[1.44, 1.45, 7.65], [2.89, 2.89, 9.65], [1.44, 1.45, 11.7], [-2.88, 2.89, 13.73], [-1.44, 4.33, 15.77], [-2.88, 2.88, 17.91], [1.44, 4.33, 7.65], [-0.0, 2.89, 9.65], [-1.44, 1.45, 11.7], [0.01, 2.88, 13.73], [-1.44, 1.44, 15.76], [0.01, 2.88, 17.66], [-0.01, 2.9, 30.36], [1.42, 1.46, 30.75], [0.03, 5.74, 30.38], [-1.43, 1.44, 28.59], [0.01, 2.88, 28.32], [-1.44, 4.33, 28.46], [0.0, 5.77, 26.32], [-1.44, 1.44, 26.44], [0.01, 2.88, 26.18], [-1.43, 4.32, 24.4], [-2.88, 2.88, 24.14], [1.45, 4.33, 24.33], [0.0, 2.88, 22.09], [-1.44, 4.32, 22.27], [0.01, 5.77, 21.99], [1.47, 4.3, 20.17], [-0.01, 2.88, 19.96], [1.44, 1.45, 20.19]], "relaxed_positions_A": [[1.44, 1.45, 7.65], [2.89, 2.89, 9.65], [1.44, 1.45, 11.7], [-2.88, 2.89, 13.72], [-1.44, 4.33, 15.73], [-2.88, 2.88, 17.94], [1.44, 4.33, 7.65], [-0.0, 2.89, 9.65], [-1.44, 1.45, 11.7], [0.0, 2.89, 13.73], [-1.44, 1.44, 15.74], [0.0, 2.88, 17.65], [-0.01, 2.9, 30.34], [1.43, 1.46, 30.73], [0.04, 5.73, 30.35], [-1.43, 1.43, 28.56], [0.01, 2.88, 28.29], [-1.44, 4.32, 28.43], [0.0, 5.77, 26.29], [-1.44, 1.44, 26.41], [0.02, 2.87, 26.15], [-1.43, 4.32, 24.41], [-2.88, 2.88, 24.11], [1.45, 4.32, 24.28], [0.01, 2.88, 22.09], [-1.44, 4.32, 22.27], [0.0, 5.77, 21.94], [1.45, 4.33, 20.16], [0.0, 2.88, 20.0], [1.45, 1.44, 20.14]], "largest_force_eV_per_A": 0.05}, "run_times": ["structure search with the learned potential PET-MAD and D3 (30 atoms): 91 s on 16 vCPUs (AMD EPYC).", "r²SCAN+rVV10 relaxation of a slab in our DFT code, 3 runs (12 to 30 atoms): 14 to 98 s each on 16 vCPUs (AMD EPYC, Intel Xeon).", "r²SCAN+rVV10 single point of a slab in our DFT code, 3 runs (12 to 30 atoms): 7 to 69 s each on 16 vCPUs (AMD EPYC, Intel Xeon)."]}